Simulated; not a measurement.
{"formula": "Ba2ErInS5", "space_group": "Cmc2_1", "property": "effective masses", "method": {"name": "r²SCAN+rVV10 without spin–orbit coupling or phonons, as the bare bands' conductivity masses, averaged over each edge's carriers at 300 K", "program": "Our DFT code and BoltzTraP2 26.3.1", "known_error": "We have no test with 4f electrons in the core, and in our tests against HSE06 with spin–orbit coupling, r²SCAN's mean masses were 8% off for the electrons of 12 semiconductors and 13% off for the holes of nine, which were mostly too light."}, "notes": ["A carrier's mass is the harmonic mean over directions.", "The distance to the next band is the least at one k-point, among the states within 0.1 eV of the edge.", "Spin–orbit coupling on its heavy atoms can change the masses markedly.", "Real 4f levels, which are left out, can lie within the gap, and then take the place of a band edge.", "The remaining notes are on the crystal's structure and ground state.", "Er is calculated as trivalent, with its 4f electrons held in the core, so their moment and levels are left out. Its PAW file is pslibrary's, regenerated with an added f projector that was set by agreement with VASP.", "The gap in r²SCAN+rVV10 is usually too narrow, but the 4f levels that are left out, above all Pr's and Tb's, can really lie inside a wide gap, and make the real one narrower still."], "values": {"electron_mass_mₑ": 0.35, "electron_masses_by_direction_mₑ": {"along a": 0.23, "along c": 0.39, "along b": 0.66}, "electron_density_of_states_mass_mₑ": 0.36, "effective_density_of_conduction_states_at_300_K_per_cm3": 5.5e+18, "conduction_bottom_at": "Γ", "distance_to_the_next_conduction_band_eV": 0.31, "hole_mass_mₑ": 1.5, "hole_masses_by_direction_mₑ": {"along b": 0.71, "along c": 2.9, "along a": 3.3}, "hole_density_of_states_mass_mₑ": 1.7, "effective_density_of_valence_states_at_300_K_per_cm3": 5.8e+19, "valence_top_at": "Γ", "distance_to_the_next_valence_band_eV": 0.0}, "structure": {"cell": {"a": 4.098, "b": 17.943, "c": 12.866}, "sites": [["Ba", "4a", 0, 0.1156, 0], ["Ba", "4a", 0, 0.1347, 0.3709], ["Er", "4a", 0, 0.2121, 0.6645], ["In", "4a", 0, 0.4508, 0.2407], ["S", "4a", 0, 0.052, 0.6312], ["S", "4a", 0, 0.2895, 0.0287], ["S", "4a", 0, 0.3145, 0.3076], ["S", "4a", 0, 0.3566, 0.6822], ["S", "4a", 0, 0.4947, 0.911]], "relaxed_in": "r²SCAN+rVV10", "starting_structure": "a calculated one from the Alexandria database"}, "ground_state": {"method": "r²SCAN+rVV10", "program": "our DFT code", "energy_above_hull_meV_per_atom": 5, "magnetic_order_without_4f_moments": "none"}, "run_times": {"this_property": ["Our DFT code, r²SCAN+rVV10 single point with band energies, 6 runs (18 atoms, 20 k-points): from 10 s (bands at 48 k-points) to 2.0 min (bands at 320 k-points) on 16 vCPUs, summing to 5.8 min.", "BoltzTraP2, band interpolation and Boltzmann transport (18 atoms, 8 bands, 328 irreducible k-points): 9 s on 4 vCPUs (AMD EPYC).", "Together these used 94 vCPU-minutes."]}}